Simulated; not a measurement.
{"formula": "Sr3V2O8", "space_group": "R-3m", "property": "core-level shift in X-ray photoemission", "of": {"line": "O 1s", "reference": "IrO₂, in space group 136"}, "method": {"name": "r²SCAN without spin–orbit coupling, with a core electron taken out of one atom in a supercell of 52 atoms, and the valence electrons relaxed (ΔSCF). Our own script subtracts the reference crystal's result", "program": "VASP 6.6.1, with our DFT code and pydefect 0.10.1 for a charged supercell's images", "known_error": "In our tests on 16 lines of oxides with a gap, 11 shifts were 0.4 to 1.5 eV above the measured ones, by 1.1 on average, and the others, which were Ti's and those of the narrow-gap Bi₂O₂Se, were up to 0.8 below them."}, "notes": ["The hole leaves the supercell charged. The screening part includes a correction of +0.64 eV for its periodic images, with the electrons' permittivity of 3.6 that our DFT code gives in r²SCAN.", "Counted from the valence band's top, as the known error's measurements of such crystals are too, a shift tells as much of that top as of the atom's charge. Counted from the Fermi level, as most spectra are, the line would lie higher by up to that top's real distance from the conduction band. The top is r²SCAN's, whose error differs between kinds of state, so a small shift between two crystals with unlike tops may be the functional's.", "The sites of O are numbered as the structure lists them, and a value without a site is the mean over its atoms.", "A positive shift is a higher binding energy than the reference's. The initial-state part is from the level's depth in the ground state, and the screening part is positive where the hole is screened less well than in the reference. Satellites, vibrations and surfaces are left out.", "The level's depth is from the crystal's own cell, and the screening part from two runs of the supercell with the same settings, with the hole and without. There the hole's atom is a species of its own, and the others may have softer PAW files.", "The reference was calculated at its measured structure.", "The remaining notes are on the crystal's structure and ground state.", "In our tests on thirteen oxides of pentavalent V, the gap in r²SCAN was from 13% narrower than the measured one to 30% wider, and more often wider."], "values": {"binding_energy_from_the_valence_band_top_eV": 527.74, "binding_energy_shift_eV": -2.26, "initial_state_part_eV": -3.71, "screening_part_eV": 1.45, "binding_energy_from_the_valence_band_top_by_site_eV": {"O1": 527.63, "O2": 527.77}, "binding_energy_shift_by_site_eV": {"O1": -2.37, "O2": -2.23}, "initial_state_part_by_site_eV": {"O1": -3.75, "O2": -3.7}, "screening_part_by_site_eV": {"O1": 1.38, "O2": 1.47}, "counted_from": "the valence band's top", "reference_counted_from": "the Fermi level"}, "structure": {"cell": {"a": 5.609, "c": 20.12}, "sites": [["Sr", "3a", 0, 0, 0], ["Sr", "6c", 0, 0, 0.202], ["V", "6c", 0, 0, 0.4061], ["O", "6c", 0, 0, 0.3219], ["O", "18h", 0.1659, 0.8341, 0.5652]], "relaxed_in": "r²SCAN", "starting_structure": "a measured one from the Crystallography Open Database"}, "ground_state": {"method": "r²SCAN", "program": "our DFT code", "energy_above_hull_meV_per_atom": 0, "magnetic_order": "none"}, "run_times": {"this_property": ["Our DFT code, r²SCAN DFPT permittivity and Born charges with their ground state (13 atoms, 4×4×4 k-mesh, 4×4×4 k-mesh for the density and further k-points of its own for the field's response): 6 s on 16 vCPUs (AMD EPYC).", "pydefect, image-charge correction: 2 s on 4 vCPUs (AMD EPYC).", "Its runs, timed or not, include those on its reference."]}}